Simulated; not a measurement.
{"formula": "ZnBe3Se4", "space_group": "P-43m", "property": "point defect", "of": {"defect": "Li on Be's site"}, "method": {"name": "r²SCAN supercell at one k-point, searched from several starting structures in PBEsol, corrected for its size, and set against HSE06's band edges", "program": "VASP 6.6.1, with our DFT code for the band edges and the permittivity, and pydefect 0.10.1 for the correction", "known_error": "Twenty-four acceptors' levels were 0.26 eV from measured ones on average, and mostly too deep; formation energies were 0.5 eV off for Schottky and Frenkel pairs, nearly all in halides, and a like calculation of neutral oxygen vacancies was 0.8 eV off."}, "notes": ["Charges from +1 to −1 were calculated, in a supercell of 64 atoms whose images lie 10.6 Å apart. There, at one mean-value k-point, away from Γ, VASP relaxed eight defect structures with PBEsol, and then, with r²SCAN, the best at each charge that the defect held. A relaxation stops, often at its first step in the second functional, once it is predicted to gain under 4 meV more in the first or 8 meV in the second, and that gain is counted. One that runs out of steps may have up to 50 meV left. The size correction (after Kumagai and Oba) uses a static permittivity of 8.1.", "The remaining notes are on the crystal's structure and ground state.", "The gap in r²SCAN is typically 20 to 30% too narrow, by our tests."], "caution": "Some of these results are doubtful; see the notes after them.", "values": {"host_band_gap_eV": 3.56, "stable_charges": [0, -1], "transition_levels": [{"charges": "0/-1", "above_valence_band_eV": 0.19, "below_conduction_band_eV": 3.37, "kind": "shallow acceptor"}], "formation_energy_with_fermi_level_at_valence_band_top_eV": {"0": 1.25, "-1": 1.44}, "formation_energy_with_fermi_level_in_mid_gap_eV": -0.34, "growth_for_these_energies": {"favours_the_defect": "most", "chemical_potentials_from_elements_at_0_K_eV": {"Li": -2.14, "Be": -1.88}, "in_equilibrium_with": ["the phases into which the crystal would decompose, in its place", "elemental Se", "solid BeSe from the Materials Project", "solid Li₂Se from the Materials Project"]}}, "structure": {"cell": {"a": 5.293}, "sites": [["Zn", "1a", 0, 0, 0], ["Be", "3c", 0, 0.5, 0.5], ["Se", "4e", 0.2618, 0.2618, 0.2618]], "relaxed_in": "r²SCAN", "starting_structure": "a calculated one, made by putting other elements into a structure from the Materials Project or the Crystallography Open Database and relaxing it with the learned potential PET-OMat"}, "ground_state": {"method": "r²SCAN", "program": "our DFT code", "energy_above_hull_meV_per_atom": 25, "magnetic_order": "none"}, "notes_on_the_results": {"notes": ["Aligned by the mean electrostatic potential, HSE06's valence-band top lies 0.34 eV below r²SCAN's, and its conduction-band bottom 0.06 eV above r²SCAN's, whose gap is 3.17 eV with the supercell's settings. Unless it is said below, a deep level stays put while those edges move, so its depth changes by that edge's shift.", "The level (0/−1) is shallow: no deeper state of its hole was found by a search that began in PBEsol, and a hydrogen-like model with a calculated band mass of 0.92 free-electron masses binds it by roughly 0.19 eV.", "At a charge of −1, it has 4 Se at 2.41 Å, where Be had 4 Se at 2.26 Å.", "These energies put the crystal 25 meV per atom above its competing phases of other formulas, which is within the functional's error, so it is taken as level with them, which narrows the chemical potentials' range or fixes them.", "With the Fermi level less than 2.12 eV below the conduction-band bottom its energy is below zero, so it would form until it had pushed the Fermi level back.", "Only the nearest neighbours are listed, so longer bonds may be left out. HSE06 often makes so wide a gap too narrow, by a few tenths of an eV or, in the widest, by over 2 eV, so levels may lie further from one edge or both than is given, and one just inside the true gap may be missed. The edges' error also passes into the formation energies of charged states, and of those with a shallow or localised carrier."]}, "run_times": {"this_property": ["Our DFT code, r²SCAN single point (8 atoms, 54 k-points): 6 s on 4 vCPUs (AMD EPYC).", "Our DFT code, HSE06 single point (8 atoms, 32 k-points): 10 s on 16 vCPUs (AMD EPYC).", "Our DFT code, r²SCAN single point with band energies (8 atoms, 128 k-points, bands at 4 k-points): 9 s on 4 vCPUs (AMD EPYC).", "Our DFT code, r²SCAN DFPT Γ-point phonons, permittivity and Born charges with their ground state (8 atoms, 54 k-points, further k-points of its own for the field's response): 44 s on 4 vCPUs (AMD EPYC).", "pydefect, finite-size charge corrections, 7 runs: 2 to 3 s each on 4 vCPUs (AMD EPYC), summing to 20 s.", "Its runs, timed or not, include those on the perfect crystal, and any on an element, but not those behind its hull of competing phases."]}}